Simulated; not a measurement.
{"formula": "LaInS3", "space_group": "Pnma", "property": "point defect", "of": {"defect": "La on In's site"}, "method": {"name": "HSE06 supercell at one k-point, with the atoms held where r²SCAN left them after a search in PBEsol, and corrected for its size", "program": "VASP 6.6.1, with our DFT code for the band gap and the permittivities, and pydefect 0.10.1 for the correction", "known_error": "This sort of defect wasn't checked systematically, but donors' levels deeper than 0.1 eV were 0.3 eV from measured ones on average, and anion vacancies' 0.5 eV; it binds localised holes less deeply than our study in r²SCAN, by up to 2 eV in the widest gaps."}, "notes": ["Charges from +2 to −2 were calculated, in a supercell of 80 atoms whose images lie 11.4 Å apart. There, at one mean-value k-point, away from Γ, VASP relaxed 16 defect structures with PBEsol, and then, with r²SCAN, the best at each charge that the defect held. A relaxation stops, often at its first step in the second functional, once it is predicted to gain under 4 meV more in the first or 8 meV in the second, and that gain is counted. One that runs out of steps may have up to 50 meV left. The size correction (after Kumagai and Oba) uses a static permittivity of 24 to 25 by axis.", "VASP then ran HSE06 on four of the defect's structures and on the perfect cell, with the atoms held. Those are the states that were stable in r²SCAN or might become so, with any other spin that lay lowest in PBEsol but that neither of the two could hold, and the hybrid hasn't tested any other charge. The valence-band top is the perfect cell's highest level, moved by r²SCAN's step from its k-point to the true top, and the gap of 1.8 eV is HSE06's by our DFT code.", "An electron that might trap itself beside it wasn't sought. This La has no valence electron left to give once the defect's charge is 0, so at +2 the further holes are on the host's atoms. Only the nearest neighbours are listed, so longer bonds may be left out.", "The remaining notes are on the crystal's structure and ground state.", "The gap in r²SCAN is typically 20 to 30% too narrow, by our tests."], "caution": "Some of these results are doubtful; see the notes after them.", "structure": {"cell": {"a": 8.061, "b": 4.034, "c": 13.656}, "sites": [["La", "4c", 0.0942, 0.25, 0.1692], ["In", "4c", 0.3387, 0.25, 0.9414], ["S", "4c", 0.1824, 0.25, 0.783], ["S", "4c", 0.3491, 0.25, 0.5118], ["S", "4c", 0.4756, 0.25, 0.1151]], "relaxed_in": "r²SCAN", "starting_structure": "a calculated one from the Open Quantum Materials Database"}, "values": {"host_band_gap_eV": 1.79, "stable_charges": [2, 0], "further_charges_may_be_stable": true, "transition_levels": [{"charges": "+2/0", "above_valence_band_eV": 0.21, "below_conduction_band_eV": 1.58}]}, "ground_state": {"method": "r²SCAN", "program": "our DFT code", "energy_above_hull_meV_per_atom": 20, "magnetic_order": "none"}, "notes_on_the_results": {"notes": ["As the Fermi level rises through the gap, the defect's charge goes from +2 to 0. (+2/0) lies 0.21 eV above the valence-band top and 1.58 eV below the conduction-band bottom. It takes more than one electron at once, but there the charge +1 lies 0.01 eV higher, so near that a negative U isn't shown. No negative state was found to be stable in the gap.", "Counting from the valence-band top, the study from r²SCAN's energies, in the same gap, has (+2/+1) unsettled at 0.03 eV; (+1/0) at 0.26 eV. That study's energy at a charge of +1 isn't plain r²SCAN's, whose self-interaction tends to spread a carrier. The trapped hole's energy is taken from its orbital, as calculated in the same structure without that carrier.", "At a charge of 0, it has 6 S at 2.76 to 2.96 Å, where In had 6 S at 2.50 to 2.70 Å, and lies 0.4 Å off the site. At a charge of +2, it has 6 S at 2.75 to 2.92 Å, where In had 6 S at 2.50 to 2.70 Å, and one S atom has moved 0.8 Å towards the defect's site, and two S have formed a bond of 2.06 Å.", "Where La has a partly filled d or f shell, its levels are less sure, since its structures and spins come from semilocal functionals, and a hybrid too can misplace such a shell. Much of the conduction-band bottom lies on La, whose 4f levels r²SCAN misplaces, so the defect's levels are less sure than usual. That near the valence-band top, and at so high a charge, (+2/0) may not lie in the gap at all, given the error of the correction for the cell's size."]}, "run_times": {"this_property": ["Our DFT code, r²SCAN single point (20 atoms, 24 k-points): 8 s on 4 vCPUs (AMD EPYC 9R45).", "Our DFT code, HSE06 single point with band energies (20 atoms, 32 k-points, bands at 2 k-points): 3.7 min on 32 vCPUs (Intel Xeon).", "Our DFT code, r²SCAN single point with band energies (20 atoms, 48 k-points, bands at 4 k-points): 32 s on 4 vCPUs (Intel Xeon Platinum 8488C).", "Our DFT code, r²SCAN DFPT Γ-point phonons, permittivity and Born charges with their ground state (20 atoms, 36 k-points, further k-points of its own for the field's response): 98 s on 16 vCPUs (AMD EPYC).", "pydefect, finite-size charge corrections, 24 runs: 2 to 5 s each on 4 vCPUs, summing to 67 s.", "Its runs, timed or not, include those on the perfect crystal, and the semilocal search for the defect's structures."]}}